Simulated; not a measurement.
{"formula": "Sc2CuSi", "space_group": "Amm2", "property": "orbital make-up of the electronic states", "method": {"name": "r²SCAN, with Löwdin's projections of the states", "program": "our DFT code", "known_error": "In our tests on 61 crystals, our DFT code and VASP agreed within 0.05 eV on a centre and 1 point on a share nine times in ten, but another choice of orbitals often changes a share by 10 to 60% of itself, and typically moves a centre by 0.1 eV, or by 0.3 for an early metal's d and 0.7 for a metal's p."}, "notes": ["Our DFT code projects the states on free atoms' orbitals, made orthogonal by Löwdin's method, and our own script averages over energy, so counts and shares are approximate.", "A shell's centre is the mean energy of the middle 80% of its filled states, over all its element's atoms, and its marks are the means around their 10% and 90% points. Its count includes its share of the bonds, so a formally empty shell has one too.", "Energies are from the Fermi level, and states are counted down to −12 eV, or −17 for Sc 3d and Si 3p. A shell may have gaps between its marks, so its centre is a mean and needn't be a level. Weight in a distant band can pull a mark far out, and the centre too.", "Densities of states are of both spins, and are converged to about 5%, except beside narrow peaks and in dips. Those at the Fermi level are averaged over about 0.1 eV, so beside a steep edge they take in its tail.", "The rest of the states lies in shells that aren't named, such as most elements' outer s, or in no orbital, as between the atoms. Most metals' empty p shells aren't projected on, so their neighbours' counts and shares take in part of that weight.", "The d shell of Sc is wide enough to take in part of the neighbours' states, so its weight in the filled states and at the Fermi level can be too high."], "structure": {"cell": {"a": 3.872, "b": 3.779, "c": 9.995}, "sites": [["Sc", "2a", 0, 0, 0], ["Sc", "2b", 0.5, 0, 0.2823], ["Cu", "2a", 0, 0, 0.7134], ["Si", "2b", 0.5, 0, 0.5676]], "relaxed_in": "r²SCAN", "starting_structure": "a calculated one from the Alexandria database"}, "values": {"filled_shells": {"Sc 3d": {"electrons_per_atom": 1.8, "centre_eV": -1.76, "lower_mark_eV": -5.0, "upper_mark_eV": -0.3}, "Cu 3d": {"electrons_per_atom": 9.6, "centre_eV": -3.58, "lower_mark_eV": -4.1, "upper_mark_eV": -2.8}, "Si 3p": {"electrons_per_atom": 3.5, "centre_eV": -2.59, "lower_mark_eV": -4.8, "upper_mark_eV": -0.7}}, "states_at_the_fermi_level_per_eV_per_atom": 0.49, "mean_states_per_eV_per_atom_in_ranges_from_the_fermi_level": {"−1.5 to 0 eV": 0.69, "−0.3 to 0 eV": 0.44, "0 to 0.3 eV": 0.92, "0 to 1.5 eV": 0.77}, "shares_at_the_fermi_level_percent": {"Sc 3d": 72, "Si 3p": 5, "Cu 3d": 4, "the rest": 19}, "states_at_the_fermi_level_per_eV_per_atom_of_its_element": {"Sc 3d": 0.7, "Cu 3d": 0.084, "Si 3p": 0.1}}, "ground_state": {"method": "r²SCAN", "program": "our DFT code", "energy_above_hull_meV_per_atom": 37, "magnetic_order": "none"}, "notes_on_the_results": {"notes": ["Within 1.5 eV of the Fermi level the density of states, per eV and atom and averaged over about 0.1 eV, is highest (1.09) at +0.25 eV. Within 1.5 eV of the Fermi level it is lowest (0.42) at −0.10 eV."]}, "run_times": {"this_property": ["Our DFT code, r²SCAN single point with density of states (4 atoms, 900 k-points, 6,137-point k-mesh for the density of states): 16 s on 16 vCPUs (AMD EPYC)."]}}